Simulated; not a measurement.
{"formula": "BiIn2CrO6", "space_group": "R3", "property": "orbital make-up of the electronic states", "method": {"name": "r²SCAN+U (U = 1 eV on Cr), with Löwdin's projections of the states", "program": "our DFT code", "known_error": "In our tests on eleven compounds of Cr to Ni, VASP's U, which acts on other orbitals than our DFT code's, gave the d states 1 to 9 points more of the valence edge, in one made the lowest empty state another band's, and moved the d states' centre up by up to 0.4 eV and the anion's p down by up to 0.6 in the five where those were compared, while another choice of orbitals often changes a share by 10 to 60% of itself."}, "notes": ["Our DFT code projects the states on free atoms' orbitals, made orthogonal by Löwdin's method, and our own script averages over energy, so counts and shares are approximate.", "A shell's centre is the mean energy of the middle 80% of its filled states, over all its element's atoms, and its marks are the means around their 10% and 90% points. Its count includes its share of the bonds, so a formally empty shell has one too.", "What a shell has below the lowest energy that is counted, as in the 2s bands of N, O and F, is left out, so its count can be short.", "Energies are from the valence-band top, and states are counted down to −12 eV, or −17 for Bi 6s and In 5s. A shell may have gaps between its marks, so its centre is a mean and needn't be a level. Weight in a distant band can pull a mark far out, and the centre too.", "The U lowers the filled states of the shell that it acts on and raises the empty ones, so these figures depend on its size.", "The shares of the highest filled and the lowest empty state are means over any states that are degenerate with them. Those within 0.3 eV can differ, since a flatter band nearby can outweigh that state.", "The rest of the states lies in shells that aren't named, such as most elements' outer s, or in no orbital, as between the atoms. Most metals' empty p shells aren't projected on, so their neighbours' counts and shares take in part of that weight.", "These states are calculated without spin–orbit coupling, which would split Bi 6p and In 5p.", "The remaining notes are on the crystal's structure and ground state.", "In our tests on oxides, the gap in r²SCAN with a U missed measured ones by 0.5 eV on average, and was about as often too wide as too narrow.", "With spin–orbit coupling a gap in r²SCAN+U is usually too narrow, so it needn't be nearer the real one than the gap without.", "r²SCAN+U can choose the wrong magnetic order, or give one to a crystal that really has none."], "values": {"filled_shells": {"Bi 6s": {"electrons_per_atom": 1.8, "centre_eV": -8.53, "lower_mark_eV": -10.0, "upper_mark_eV": -0.5}, "Bi 6p": {"electrons_per_atom": 1.3, "centre_eV": -4.33, "lower_mark_eV": -5.7, "upper_mark_eV": -2.1}, "In 5s": {"electrons_per_atom": 0.6, "centre_eV": -5.65, "lower_mark_eV": -6.8, "upper_mark_eV": -2.9}, "In 5p": {"electrons_per_atom": 0.7, "centre_eV": -4.07, "lower_mark_eV": -6.3, "upper_mark_eV": -2.0}, "Cr 3d": {"electrons_per_atom": 4.1, "centre_eV": -2.12, "lower_mark_eV": -5.0, "upper_mark_eV": -0.3}, "O 2p": {"electrons_per_atom": 5.0, "centre_eV": -3.12, "lower_mark_eV": -5.5, "upper_mark_eV": -1.3}}, "shares_within_0.3_eV_of_the_valence_band_top_percent": {"O 2p": 59, "Cr 3d": 26, "Bi 6s": 11, "In 5p": 1, "Bi 6p": 1, "In 5s": 1, "the rest": 3}, "shares_within_0.3_eV_of_the_conduction_band_bottom_percent": {"Cr 3d": 34, "Bi 6p": 18, "O 2p": 15, "In 5s": 10, "In 5p": 6, "Bi 6s": 1, "the rest": 16}, "shares_of_the_highest_filled_state_percent": {"O 2p": 65, "Cr 3d": 18, "Bi 6s": 13, "In 5p": 1, "In 5s": 1, "Bi 6p": 1, "the rest": 2}, "shares_of_the_lowest_empty_state_percent": {"Cr 3d": 41, "Bi 6p": 19, "O 2p": 10, "In 5p": 7, "In 5s": 6, "the rest": 17}}, "structure": {"cell": {"a": 5.516, "c": 14.617}, "sites": [["Bi", "3a", 0, 0, 0], ["In", "3a", 0, 0, 0.2158], ["In", "3a", 0, 0, 0.7292], ["Cr", "3a", 0, 0, 0.521], ["O", "9b", 0.0059, 0.6487, 0.7874], ["O", "9b", 0.0732, 0.3792, 0.278]], "relaxed_in": "r²SCAN+U (U = 1 eV on Cr)", "starting_structure": "a calculated one from the Alexandria database"}, "ground_state": {"method": "r²SCAN+U", "program": "our DFT code", "energy_above_hull_meV_per_atom": 98, "magnetic_order": "antiferromagnetic"}, "run_times": {"this_property": ["Our DFT code, r²SCAN+U single point with density of states (20 atoms, 6×6×6 k-mesh, 12×12×12 k-mesh for the density of states, spin-polarised): 3.4 min on 16 vCPUs (AMD EPYC)."]}}